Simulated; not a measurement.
{"formula": "CdMnInCl5", "space_group": "C2/c", "property": "refractive index and optical absorption", "method": {"name": "r²SCAN+U+rVV10 by independent particles, moved to HSE06's gap, without excitons, local fields, phonons or spin–orbit coupling", "program": "dft", "known_error": "We have no test on magnets, and in our tests on 54 other crystals with direct gaps over 1.2 eV, it missed the refractive index measured below the gap by 3% on average."}, "notes": ["In a magnet one shift for all transitions is crude, and those within an ion's own shell, which colour many such crystals, are missing.", "Spin–orbit coupling, which is left out, may change the gap and this spectrum.", "The onsets share the error of HSE06's gap. We have no test on such magnets, and in our tests on 44 magnetic insulators of 3d metals HSE06 missed the measured gap by 0.7 eV on average.", "The remaining notes are on the crystal's structure and ground state.", "In our tests on five chlorides and bromides, the gap in r²SCAN with a U was up to 1.5 eV too narrow.", "r²SCAN+U+rVV10 can choose the wrong magnetic order, or give one to a crystal that really has none."], "values": {"refractive_index_at_long_wavelengths": 1.89, "electronic_permittivity": 3.56, "refractive_index_at_589_nm": 1.94, "refractive_index_at_589_nm_by_polarisation": {"at 31° from c": 1.92, "at 52° from a": 1.94, "along b": 1.95}, "birefringence_at_long_wavelengths": 0.026, "birefringence_at_589_nm": 0.028, "abbe_number": 23, "onset_of_direct_absorption_at_1_per_μm_eV": 4.13, "onset_above_band_gap_eV": 0.3, "onset_of_direct_absorption_at_10_per_μm_eV": 4.81, "direct_absorption_at_589_nm_per_μm": 0, "efficiency_of_an_ideal_solar_cell_0.5_μm_thick_by_direct_absorption_percent": 0.0}, "structure": {"cell": {"a": 8.634, "b": 11.741, "c": 9.284, "beta": 111.14}, "sites": [["Cd", "4a", 0, 0, 0], ["Mn", "4e", 0, 0.3196, 0.25], ["In", "4e", 0, 0.6574, 0.25], ["Cl", "4e", 0, 0.9138, 0.25], ["Cl", "8f", 0.1228, 0.2039, 0.1114], ["Cl", "8f", 0.19, 0.4279, 0.4544]], "relaxed_in": "r²SCAN+U+rVV10 (U = 1.7 eV on Mn)", "starting_structure": "a calculated one from the Alexandria database"}, "ground_state": {"method": "r²SCAN+U+rVV10", "program": "dft", "energy_above_hull_meV_per_atom": 62, "magnetic_order": "antiferromagnetic"}, "notes_on_the_results": {"notes": ["Every transition is moved up by 0.62 eV, which makes the least direct gap 3.85 eV, as in HSE06. That is also its band gap, to within 0.02 eV.", "The transition across r²SCAN+U+rVV10's least direct gap is weak: its Kane energy 2|p|²/m is 0.04 eV, as a mean over polarisations. The first transition at that point whose mean Kane energy is 1 eV or more lies 1.29 eV higher.", "Some polarisation reaches 1 per μm at 4.11 eV, and at 4.33 eV all of them do, a spread of 0.22 eV. The first polarisation lies along b and the last nearly perpendicular to the ab plane, 90° apart.", "Up to 11 eV, the mean ε₂, smoothed by 0.1 eV, has 5 peaks, of which the lowest in energy and the most prominent are 2.6 at 5.2 eV, 4.9 at 6.1 eV, 3.8 at 7.8 eV and 3.3 at 9.8 eV."]}, "run_times": {"this_property": ["HSE06 single point with band energies (32 atoms, 8 k-points, bands at 5 k-points, spin-polarised): 30 s on 32 vCPUs (AMD EPYC).", "r²SCAN+U+rVV10 single point with independent-particle optics (32 atoms, 48 k-points, 24-point k-mesh for the optics, 342 bands, k·p interpolation between the k-points, spin-polarised): 5.2 min on 16 vCPUs (Intel Xeon).", "r²SCAN+U+rVV10 single point with independent-particle optics (32 atoms, 48 k-points, 1 k-point for the optics, 87 empty bands, spin-polarised): 2.4 min on 16 vCPUs (Intel Xeon).", "Together these used 2.3 vCPU-hours."]}}